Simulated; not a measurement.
{"formula": "BaSnTe2", "space_group": "P2_1/c", "property": "lattice thermal conductivity", "of": {"temperature_K": 600}, "method": {"name": "the phonons' Boltzmann equation with three-phonon, four-phonon and isotope scattering, and wave-like tunnelling between branches, on forces from r²SCAN+rVV10", "program": "The DFT code, phono3py 4.13 and FourPhonon 1.3, with our own scripts for the force constants", "known_error": "In our tests near 300 K, some in PBEsol, crystals that were too anharmonic for this method or had imaginary modes came out at 0.3 to 4 times the measured value."}, "notes": ["The crystal is taken as perfectly ordered, and any mixing of its elements on one kind of site, as in a solid solution, would usually lower the conductivity, and greatly if their masses differ widely.", "An element's sites are numbered in the order in which the structure lists them.", "Wavevectors q are in the reciprocal axes of the conventional cell.", "The values leave out spin–orbit coupling.", "The remaining notes are on the crystal's structure and ground state.", "The gap in r²SCAN+rVV10 is typically 20 to 30% too narrow, by our tests."], "caution": "Some of these results are doubtful; see the notes after them.", "structure": {"cell": {"a": 6.802, "b": 12.942, "c": 6.847, "beta": 98.03}, "sites": [["Ba", "4e", 0.1082, 0.1045, 0.2879], ["Sn", "4e", 0.5773, 0.135, 0.8346], ["Te", "4e", 0.1495, 0.1306, 0.7961], ["Te", "4e", 0.3848, 0.6433, 0.0989]], "relaxed_in": "r²SCAN+rVV10", "starting_structure": "a guess, made by putting other elements into another crystal's structure, and relaxing or resizing it with learned potentials"}, "values": {"conductivity_W_per_m_K": null}, "ground_state": {"method": "r²SCAN+rVV10", "program": "dft", "energy_above_hull_meV_per_atom": 24, "magnetic_order": "none"}, "notes_on_the_results": {"notes": ["The conductivity isn't settled, since in displacements as large as thermal motion's at 600 K the cubic forces are 33.9% of the harmonic ones, and we trust force constants of the lattice at rest only up to 30%. Its phonons' widths are on average 5.4% of their frequencies. The fitted force constants give no imaginary phonon.", "The solution itself came to 0.51 W/(m K), as a mean over directions. That and the figures below may be far off, and count as no values. In our tests, crystals that were too anharmonic mostly came out at 0.4 to 0.9 times their measured conductivities, but CuI at 4 times. The force constants were fitted to the forces in 86 randomly displaced supercells, with Born charges found by perturbation theory with r²SCAN.", "By direction, the solution came to 0.52 W/(m K) along a, 0.34 along b and 0.70 along c, and its principal values are 0.34, 0.44 and 0.74. The lowest lies along b.", "The heat capacity is 1.11 MJ/(m³ K). In displacements as large as classical thermal motion's, the cubic forces are 34% of the harmonic ones. The strongest bonds set that figure, which says little of a loosely held atom. Over all the modes, most of which carry little heat, the phonons' widths are on average 5.4% of their frequencies, and would be 3.6% without four-phonon scattering. Four-phonon collisions make 22% of the scattering of those that carry the heat.", "Half of the heat is carried by phonons below 43 cm⁻¹, and nine tenths below 94, in a spectrum that reaches 157. Half is carried by free paths of over 2.5 nm, in modes that hold 6.1% of the heat capacity. Half is carried by phonons that are faster than 1.2 km/s, and half by those that live longer than 2.5 ps. These medians follow whichever modes still carry the heat, so more scattering can raise them. Those figures are of the mean over directions. In the worst one, half of the heat is carried by modes that hold 2.2% of the heat capacity, and the carriers' velocities have a median component that way of 0.76 km/s, and their lifetimes a median of 2.6 ps. In the best, those are 3.3%, 1.1 km/s and 2.3 ps.", "By frequency, in steps of 20 cm⁻¹ from zero, the shares of the heat are 26, 22, 17, 17, 10 and 6%, with 3% above 120. By branch, counted from the lowest at each wavevector, the first 6 carry 13, 13, 9, 2, 2 and 4%, and the other 42 together 57%.", "These are the 8 modes with the largest shares of the heat on this mesh of 405 wavevectors, each with its number of equivalent wavevectors, its frequency, speed and lifetime, and their joint share: branch 2 at q = (0, 1/5, 0), ×2, 8 cm⁻¹, 1.5 km/s, 36 ps, 1.4%; branch 3 at q = (1/9, 0, 0), ×2, 17 cm⁻¹, 2.9 km/s, 8.5 ps, 1.3%; branch 2 at q = (0, 0, 1/9), ×2, 6 cm⁻¹, 1.3 km/s, 40 ps, 1.2%; branch 2 at q = (1/9, 0, 0), ×2, 7 cm⁻¹, 1.5 km/s, 30 ps, 1.2%; branch 3 at q = (0, 0, 1/9), ×2, 16 cm⁻¹, 2.6 km/s, 7.9 ps, 0.9%; branch 1 at q = (1/9, 0, −1/9), ×2, 11 cm⁻¹, 1.6 km/s, 23 ps, 0.9%; branch 1 at q = (1/9, 0, 0), ×2, 5 cm⁻¹, 1.3 km/s, 30 ps, 0.9%; branch 3 at q = (0, 1/5, 1/9), ×4, 18 cm⁻¹, 2.2 km/s, 6.1 ps, 0.9%. The modes nearest Γ also stand for the longer waves that the mesh misses, so their shares, and those of the lowest frequencies, depend on the mesh. The four-phonon rates are sampled at random, so the lifetime and share of a mode that is scattered mostly that way can be far off.", "It would be 26% higher without four-phonon scattering, the same with one isotope of each element, and 3% lower by relaxation times, which treat every collision as resisting the flow. Tunnelling between modes gives 27% of it, or 0.14 W/(m K), which is left out of the shares of the heat above. Our own correction for the longest sound waves, which phono3py's mesh samples poorly, gives 5% of the conductivity. In grains of 100 nm, whose walls scatter every phonon, it is 0.48 W/(m K), or 94% as much. That includes 0.14 W/(m K) of tunnelling, which was calculated again with the walls' scattering added to the modes' widths. Of the heat in those grains, tunnelling aside, half is carried below 47 cm⁻¹ and nine tenths below 97, and the lowest three branches carry 32%. With tunnelling, the conductivity within such a grain is 0.49 W/(m K) along a, 0.32 along b and 0.66 along c. Tunnelling isn't calculated again for the mean values without four-phonon scattering and with one isotope of each element, but is held at 0.14 W/(m K).", "By the fitted force constants, the lowest optical mode at Γ is 21 cm⁻¹, with 43% of its kinetic energy on Te (25% on Te2 and 18% on Te1), 42% on Ba and 14% on Sn; and the lowest mode of the waves that double the cell, at q = (0, 1/2, 0), is 12 cm⁻¹, with 49% of its kinetic energy on Te (26% on Te2 and 22% on Te1), 29% on Ba and 23% on Sn. Under 40 cm⁻¹ the fit can be off by tens of cm⁻¹, and can hide a weak instability. A mode can be low because its atoms are heavy, so these shares needn't show which atom is held most loosely.", "At 600 K its phonons are strongly damped. Heat then also shifts their frequencies, which is left out, and can change the value by a third or more.", "A separate calculation of its harmonic spectrum, by frozen waves, found no imaginary mode at its own wavevectors.", "The remaining notes are on the crystal's structure and ground state.", "The crystal's relaxation moved far from the starting structure."]}, "run_times": {"this_property": ["Drawing of randomly displaced supercells: 2 s on 4 vCPUs (AMD EPYC).", "r²SCAN+rVV10 single point, 90 runs: from 16 s (48 atoms, 4 k-points) to 2.9 min (64 atoms, 16 k-points) on 16 vCPUs, summing to 2.0 h.", "r²SCAN DFPT permittivity and Born charges with their ground state (16 atoms, 36 k-points, 256-point k-mesh for the density and further k-points of its own for the field's response): 14 min on 16 vCPUs (Intel Xeon).", "phono3py and FourPhonon, phonon Boltzmann transport with three-phonon scattering and randomly sampled four-phonon processes, after a fit of force constants to given forces (16 atoms, 405 three-phonon q-points): 4.8 min on 16 vCPUs (AMD EPYC).", "Together these used 37 vCPU-hours."]}}